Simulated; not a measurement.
{"formula": "Dy2MgGe2", "space_group": "P4/mbm", "property": "optical response and colour of a metal", "method": {"name": "r²SCAN", "program": "our DFT code", "known_error": "In our tests on 21 metals, its reflectance near 633 nm missed the measured one by 4 percentage points in the median, but by 19 to 28 in copper, TiN and AuAl₂, and in an earlier test by 38 in VN."}, "notes": ["The spectrum is that of independent particles, without local fields or spin–orbit coupling. The free electrons' damping isn't calculated, but taken as 0.1 eV. The transitions between bands are smeared by 0.1 eV, and their lifetimes, which would smooth peaks and dips, are left out.", "A reflectance is a flat surface's at normal incidence, and the colour is that of its mirror reflection in daylight. They and ε are means over polarisations. The film is free-standing and has that mean ε, and the sunlight is AM1.5G. The sphere is far smaller than the wavelength, and a value for a range is a mean over photon energy.", "The 4f electrons of Dy are held in the core, so every transition from or to them is missing.", "The lowest plasmon is taken as the first energy at which ε₁ rises through zero with an ε₂ under 2, or under 5 if that zero is sharp. The strongest peak of energy loss can lie far higher. Over 8 eV ε₁ often grazes zero, so the plasmon can be many eV wide, and another zero could have counted. Its energy hasn't been tested against measurement.", "The remaining notes are on the crystal's structure and ground state.", "Dy is calculated as trivalent, with its 4f electrons held in the core, so their moment and levels are left out. Its PAW file is pslibrary's, regenerated with an added f projector that was set by agreement with VASP."], "values": {"unscreened_plasma_energy_of_free_electrons_eV": 2.72, "least_unscreened_plasma_energy_over_polarisations_eV": 2.37, "polarisation_of_plasmon_and_onset": "along c", "lowest_plasmon_eV": 14.9, "interband_onset_eV": null, "reflectance_percent": {"450 nm": 47, "550 nm": 48, "633 nm": 47, "650 nm": 46}, "permittivity_at_633_nm": {"ε1": 12, "ε2": 18}, "interband_ε2": {"0.5 eV": 16, "0.75 eV": 20, "1 eV": 17, "1.25 eV": 14, "1.5 eV": 15, "2 eV": 18, "3 eV": 15, "5 eV": 9.2}, "colour_CIELAB": {"L*": 75, "a*": -2, "b*": 1, "C*": 2}, "sunlight_absorbed_by_an_opaque_piece_percent": 53, "daylight_through_a_10_nm_film_percent": 23, "width_of_hyperbolic_range_eV": 0.0, "absorption_of_a_small_sphere_in_water_um2_per_um3": {"400 to 700 nm": 11, "700 to 1350 nm": 4.9}, "mean_interband_ε2_from_800_to_2500_nm": 17}, "structure": {"cell": {"a": 7.241, "c": 4.223}, "sites": [["Dy", "4g", 0.1779, 0.6779, 0], ["Mg", "2b", 0, 0, 0.5], ["Ge", "4h", 0.3774, 0.8774, 0.5]], "relaxed_in": "r²SCAN", "starting_structure": "a calculated one from the Materials Project"}, "ground_state": {"method": "r²SCAN", "program": "our DFT code", "energy_above_hull_meV_per_atom": 0, "magnetic_order_without_4f_moments": "none"}, "notes_on_the_results": {"notes": ["The free electrons' plasma energy is 2.72 eV (2.4 across c and 3.3 along c). The plasmon is given for light polarised along c, where the crystal conducts best. That polarisation's ε₁ first rises through zero at 0.74 eV, but with an ε₂ of 16 that is too damped to count as a plasmon. The lowest zero that is sharp, or has little loss, is the plasmon at 14.90 eV.", "Up to 8 eV, the mean ε₂ of the transitions between bands has local peaks of 20 at 0.8 eV and 20 at 2.3 eV. For light polarised along c, the ε₂ of the transitions between bands is already over 1 at 0.3 eV, the lowest energy that is looked at, so no onset is given. A clear window, in which it stays under 1 just above the plasmon, is looked for only where the plasmon lies under 5 eV.", "At 633 nm, depending on the polarisation, it reflects 49% across c and 43% along c, a contrast of 6 points.", "The absorption of a small sphere of it in water has no strong, clear peak between 0.5 and 5 eV, but rises to 58 μm² per μm³ by 5 eV. The sphere's plasmon needs ε₁ near −3.5 and a small ε₂.", "From 3.45 eV to 4.13 eV, ε₁ is negative for one polarisation and positive for another, and that is the widest of several such stretches. But to count as hyperbolic it has to be larger in size than ε₂ in both, and no such range is 0.05 eV wide. Within that stretch it comes nearest at 3.96 eV, where ε is −2.6 + 15i across c and 2.8 + 17i along c."]}, "run_times": {"this_property": ["Our DFT code, r²SCAN single point with independent-particle optics (10 atoms, 252 k-points, 83 empty bands): 22 min on 4 vCPUs (AMD EPYC)."]}}